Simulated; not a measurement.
{"formula": "ZrTiRh2Bi2", "space_group": "Pm", "property": "orbital make-up of the electronic states", "method": {"name": "r²SCAN, with Löwdin's projections of the states", "program": "our DFT code", "known_error": "In our tests on 61 crystals, our DFT code and VASP agreed within 0.05 eV on a centre and 1 point on a share nine times in ten, but another choice of orbitals often changes a share by 10 to 60% of itself, and typically moves a centre by 0.1 eV, or by 0.3 for an early metal's d and 0.7 for a metal's p."}, "notes": ["Our DFT code projects the states on free atoms' orbitals, made orthogonal by Löwdin's method, and our own script averages over energy, so counts and shares are approximate.", "A shell's centre is the mean energy of the middle 80% of its filled states, over all its element's atoms, and its marks are the means around their 10% and 90% points. Its count includes its share of the bonds, so a formally empty shell has one too.", "Energies are from the valence-band top, and states are counted down to −12 eV, or −17 for Zr 4d, Ti 3d, Bi 6s and Bi 6p. A shell may have gaps between its marks, so its centre is a mean and needn't be a level. Weight in a distant band can pull a mark far out, and the centre too.", "The shares of the highest filled and the lowest empty state are means over any states that are degenerate with them. Those within 0.3 eV can differ, since a flatter band nearby can outweigh that state.", "The rest of the states lies in shells that aren't named, such as most elements' outer s, or in no orbital, as between the atoms. Most metals' empty p shells aren't projected on, so their neighbours' counts and shares take in part of that weight.", "These states are calculated without spin–orbit coupling, which would split Bi 6p."], "caution": "The crystal's structure or ground state is in some doubt; see the notes after the results.", "structure": {"cell": {"a": 8.937, "b": 4.473, "c": 13.409, "beta": 109.48}, "sites": [["Zr", "1a", 0, 0, 0], ["Zr", "1a", 0.248, 0, 0.4991], ["Zr", "1a", 0.4988, 0, 0.0003], ["Zr", "1b", 0.6241, 0.5, 0.749], ["Ti", "1a", 0.7486, 0, 0.4967], ["Ti", "1b", 0.1221, 0.5, 0.7465], ["Ti", "1b", 0.3751, 0.5, 0.25], ["Ti", "1b", 0.8736, 0.5, 0.2503], ["Rh", "1a", 0.1832, 0, 0.8708], ["Rh", "1a", 0.4398, 0, 0.3733], ["Rh", "1a", 0.6879, 0, 0.8745], ["Rh", "1a", 0.9315, 0, 0.3721], ["Rh", "1b", 0.0659, 0.5, 0.1294], ["Rh", "1b", 0.3064, 0.5, 0.6245], ["Rh", "1b", 0.5619, 0.5, 0.1287], ["Rh", "1b", 0.8135, 0.5, 0.6206], ["Bi", "1a", 0.1255, 0, 0.2514], ["Bi", "1a", 0.3707, 0, 0.7493], ["Bi", "1a", 0.624, 0, 0.2507], ["Bi", "1a", 0.8749, 0, 0.7445], ["Bi", "1b", 0.2484, 0.5, 0.9987], ["Bi", "1b", 0.5013, 0.5, 0.4972], ["Bi", "1b", 0.7515, 0.5, 0.0038], ["Bi", "1b", 0.9939, 0.5, 0.4959]], "relaxed_in": "r²SCAN", "starting_structure": "a calculated one from the Open Quantum Materials Database"}, "values": {"filled_shells": {"Zr 4d": {"electrons_per_atom": 3.0, "centre_eV": -2.16, "lower_mark_eV": -5.5, "upper_mark_eV": -0.5}, "Ti 3d": {"electrons_per_atom": 2.8, "centre_eV": -1.58, "lower_mark_eV": -4.1, "upper_mark_eV": -0.4}, "Rh 4d": {"electrons_per_atom": 8.4, "centre_eV": -2.73, "lower_mark_eV": -4.2, "upper_mark_eV": -1.3}, "Bi 6s": {"electrons_per_atom": 1.6, "centre_eV": -11.46, "lower_mark_eV": -11.9, "upper_mark_eV": -8.4}, "Bi 6p": {"electrons_per_atom": 3.6, "centre_eV": -3.26, "lower_mark_eV": -5.0, "upper_mark_eV": -0.8}}, "shares_within_0.3_eV_of_the_valence_band_top_percent": {"Ti 3d": 48, "Zr 4d": 30, "Bi 6p": 12, "Rh 4d": 5, "the rest": 5}, "shares_within_0.3_eV_of_the_conduction_band_bottom_percent": {"Ti 3d": 63, "Rh 4d": 15, "Zr 4d": 11, "Bi 6p": 7, "Bi 6s": 1, "the rest": 2}, "shares_of_the_highest_filled_state_percent": {"Ti 3d": 55, "Zr 4d": 33, "Bi 6p": 6, "the rest": 5}, "shares_of_the_lowest_empty_state_percent": {"Ti 3d": 84, "Zr 4d": 13, "Rh 4d": 1, "the rest": 2}}, "ground_state": {"method": "r²SCAN", "program": "our DFT code", "energy_above_hull_meV_per_atom": 10, "magnetic_order": "none"}, "notes_on_the_results": {"notes": ["The remaining notes are on the crystal's structure and ground state.", "Spin–orbit coupling narrows the gap in r²SCAN little, if at all. In our tests on such compounds of Pb, Bi or Po, that gap was typically 20 to 30% narrower than HSE06's, which may itself be too wide."]}, "run_times": {"this_property": ["Our DFT code, r²SCAN single point with density of states (24 atoms, 54 k-points, 455-point k-mesh for the density of states): 4.3 min on 16 vCPUs (AMD EPYC)."]}}